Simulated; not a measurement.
{"formula": "Sr3SnTe4", "space_group": "P4/mmm", "property": "Seebeck coefficient against doping and temperature", "of": {"carriers": "holes"}, "method": {"name": "Boltzmann equation at a constant relaxation time, on HSE06's bands with spin–orbit coupling, as our own script fitted them to its levels and r²SCAN's", "program": "The DFT code and BoltzTraP2 26.3.1", "known_error": "In our tests on 16 doped crystals with gaps under 1 eV in r²SCAN, it missed 66 measured coefficients by 20 μV/K in the median, and nine in ten by under 70. Our checks add no k-points between the lines that a note describes, so a value can occasionally be off by several times what they show, above all where many bands cross near an edge, as in a supercell."}, "notes": ["Each mass is that of one parabolic band with as many holes and the same conductivity or Seebeck coefficient.", "While one sign of carrier conducts, the coefficient depends on how the relaxation time changes with energy, and not on its length. The second set of values has scattering in proportion to the density of states, which in doped crystals missed measurements by more, nearly always falling short, and sometimes had the wrong sign.", "Doping only moves the Fermi level in the static crystal's bands, which is crude at 10²¹ per cm³. Phonon drag and polarons are left out, and whether the crystal can be so doped or so heated isn't calculated.", "The remaining notes are on the crystal's structure and ground state.", "Without spin–orbit coupling, a narrow gap in r²SCAN+rVV10 of a compound of Sb, Te, Hg or Tl can be too wide as well as too narrow.", "With spin–orbit coupling a gap in r²SCAN+rVV10 is usually too narrow, so it needn't be nearer the real one than the gap without."], "caution": "Some of these results are doubtful; see the notes after them.", "values": {"net_doping_per_cm3": [1e+18, 1e+19, 1e+20, 1e+21], "seebeck_coefficient_microvolt_per_K": {"300 K": [415, 218, 51, 53], "600 K": [484, 286, 110, 71], "900 K": [538, 349, 174, 82]}, "seebeck_coefficient_with_scattering_by_density_of_states_microvolt_per_K": {"300 K": [403, 205, 30, 45], "600 K": [456, 258, 64, 29], "900 K": [487, 295, 102, 22]}, "seebeck_coefficient_by_axis_microvolt_per_K": {"a": {"300 K": [415, 218, 51, 53], "600 K": [484, 286, 110, 71], "900 K": [538, 349, 174, 82]}, "c": {"300 K": [null, null, null, null], "600 K": [null, null, null, null], "900 K": [null, null, null, null]}}, "conductivity_over_relaxation_time_1e18_per_ohm_m_s": {"300 K": [0.18, 1.7, 14, 81], "600 K": [0.15, 1.5, 12, 77], "900 K": [0.13, 1.3, 11, 71]}, "conductivity_over_relaxation_time_by_axis_1e18_per_ohm_m_s": {"a": {"300 K": [0.27, 2.6, 21, 120], "600 K": [0.23, 2.2, 19, 110], "900 K": [0.19, 1.9, 16, 110]}, "c": {"300 K": [null, null, null, null], "600 K": [null, null, null, null], "900 K": [null, null, null, null]}}, "undoped_seebeck_coefficient_microvolt_per_K": {"600 K": 15, "900 K": -18}, "undoped_seebeck_coefficient_with_scattering_by_density_of_states_microvolt_per_K": {"600 K": 15, "900 K": 30}, "undoped_seebeck_coefficient_by_axis_microvolt_per_K": {"a": {"600 K": 18, "900 K": -17}, "c": {"600 K": null, "900 K": null}}, "undoped_conductivity_over_relaxation_time_1e18_per_ohm_m_s": {"600 K": 0.00035, "900 K": 0.017}, "undoped_conductivity_over_relaxation_time_by_axis_1e18_per_ohm_m_s": {"a": {"600 K": 0.00052, "900 K": 0.026}, "c": {"600 K": null, "900 K": null}}, "undoped_carriers_of_each_sign_per_cm3": {"600 K": 1200000000000000.0, "900 K": 6.8e+16}, "fermi_level_below_the_valence_band_top_eV": {"300 K": [-0.07, -0.01, 0.13, 0.41], "600 K": [-0.19, -0.06, 0.11, 0.41], "900 K": [-0.33, -0.15, 0.07, 0.4]}, "conductivity_mass_in_electron_masses": {"300 K": [0.16, 0.16, 0.21, 0.35], "600 K": [0.19, 0.19, 0.23, 0.37], "900 K": [0.22, 0.22, 0.26, 0.39]}, "seebeck_mass_in_electron_masses": {"300 K": [0.54, 0.52, 0.37, 1.8], "600 K": [0.46, 0.46, 0.44, 1.2], "900 K": [0.5, 0.5, 0.55, 0.96]}, "highest_power_factor_over_relaxation_time_1e10_W_per_m_K2_s": {"300 K": 28, "600 K": 44, "900 K": 57}, "doping_at_that_power_factor_per_cm3": {"300 K": 8e+20, "600 K": 8e+20, "900 K": 7e+20}, "seebeck_coefficient_at_that_power_factor_microvolt_per_K": {"300 K": 66, "600 K": 86, "900 K": 106}, "with_a_coefficient_of_at_least_100_microvolt_per_K": {"highest_power_factor_over_relaxation_time_1e10_W_per_m_K2_s": {"300 K": 8.7, "600 K": 17}, "doping_at_that_power_factor_per_cm3": {"300 K": 2e+19, "600 K": 4e+19}, "seebeck_coefficient_at_that_power_factor_microvolt_per_K": {"300 K": 173, "600 K": 167}}, "gap_of_these_bands_eV": 1.06}, "structure": {"cell": {"a": 4.657, "c": 13.226}, "sites": [["Sr", "1a", 0, 0, 0], ["Sr", "2h", 0.5, 0.5, 0.2523], ["Sn", "1b", 0, 0, 0.5], ["Te", "1c", 0.5, 0.5, 0], ["Te", "1d", 0.5, 0.5, 0.5], ["Te", "2g", 0, 0, 0.2547]], "relaxed_in": "r²SCAN+rVV10", "starting_structure": "a calculated one, made by putting other elements into a structure from the Materials Project or the Crystallography Open Database and relaxing it with the learned potential PET-OMat"}, "ground_state": {"method": "r²SCAN+rVV10", "program": "dft", "energy_above_hull_meV_per_atom": 24, "magnetic_order": "none"}, "notes_on_the_results": {"notes": ["The bands are r²SCAN's, corrected by a fit to HSE06's own levels at 36 k-points. Near the edges the fit misses a point that is left out of it by about 1 meV, on average.", "The bands have a gap of 1.06 eV, against a gap of 0.86 eV in r²SCAN with spin–orbit coupling.", "The sums count the calculated bands' states within 1.2 eV of the band edges, with BoltzTraP2's limit on the Fermi function's argument (fd._FD_XMAX) set to 60. For the second set, our script finds the mean squared velocity at each energy in bins of 0.005 meV, on up to eight randomly shifted k-meshes.", "BoltzTraP2 interpolated the bands from 675 k-points that symmetry leaves distinct, and misses further points near the edges by about 1 meV. The crystal's lattice planes lie up to 13.2 Å apart, so each k-point near a band edge was put on a line of 16 across the zone, at right angles to those planes. As a check, the sums were repeated with lines of half as many, and with a Fourier series that is smoother from one line to the next, each time with other random shifts. That changes the given tables of Seebeck coefficients and conductivities by 4% or less, with a coefficient's size taken as at least 86 μV/K and at most 500. Any that it changes by over 5%, or doesn't give, is null, as is an axis's coefficient wherever its conductivity is. So is any mass or power factor that rests on one, or itself changes by over 10%, or whose best doping isn't settled. The values along an axis are null wherever it conducts under 2% as well as the best, since the fit's errors of a few meV can exceed the bands' own dispersion along it.", "The undoped values hang on the gap, and the coefficient above all on the assumption that electrons and holes have the same relaxation time. At 900 K the two sets disagree even in its sign, so the bands alone don't settle it. At 600 and 900 K they hold only for a perfect crystal, since a real one's defects can outnumber so few carriers. At 300 K so few carriers cross the gap that they aren't given.", "The values without an axis are for grains of all orientations side by side. It can conduct under 5% as well along c as it does at best, so the coefficient there is of little use, and a few carriers of the other sign can set it.", "The highest power factor is sought among the dopings of 10¹⁷ to 10²¹ per cm³ that give the coefficient the carriers' own sign, and leave the Fermi level within 0.5 eV of the gap. At 300 and 600 K its coefficient is under 100 μV/K in size, so the carriers' own conduction of heat would leave a poor thermoelectric."]}, "run_times": {"this_property": ["r²SCAN single point, 2 runs (8 atoms): 8 s (32 k-points) and 12 s (128 k-points) on 4 vCPUs (AMD EPYC).", "r²SCAN single point with band energies, 4 runs (8 atoms, 100 k-points): from 9 s (bands at 7 k-points) to 21 s (bands at 63 k-points) on 4 vCPUs (AMD EPYC), summing to 49 s.", "r²SCAN+SOC single point with band energies, 7 runs (8 atoms, 100 k-points): from 10 s (bands at 6 k-points) to 40 s (bands at 102 k-points) on 16 vCPUs (AMD EPYC), summing to 2.4 min.", "Gaussian-process model of a hybrid's correction to the bands, 3 runs: 1 to 2 s each on 4 vCPUs, summing to 5 s.", "HSE06+SOC single point with band energies, 2 runs (8 atoms, 16 k-points, light settings): 57 s (bands at 12 k-points) and 72 s (bands at 18 k-points) on 16 vCPUs (AMD EPYC).", "r²SCAN+SOC single point with band energies, 3 runs (8 atoms, 100 k-points): from 32 s (bands at 126 k-points) to 33 s (bands at 125 k-points) on 16 vCPUs (Intel Xeon), summing to 97 s.", "BoltzTraP2, band interpolation and Boltzmann transport, 3 runs (8 atoms, 5 bands): from 22 s (480 irreducible k-points) to 29 s (675 irreducible k-points) on 4 vCPUs (AMD EPYC), summing to 77 s.", "Together these used 1.8 vCPU-hours."]}}